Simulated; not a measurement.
{"formula": "CsNb(PO4)2", "space_group": "C2/m", "property": "spin–orbit splittings at the band edges", "method": {"name": "r²SCAN with spin–orbit coupling", "program": "dft", "known_error": "In our tests on 11 semiconductors with no atom heavier than tellurium, r²SCAN's split-off energies were typically 5% under the measured ones (in Carrier and Wei, arXiv:cond-mat/0403409), while its gaps are usually too narrow, and its spin splittings have had only one test against measurement (Sakano et al., arXiv:1205.3005)."}, "notes": ["The bands, and so the gap, were made self-consistent with spin–orbit coupling, with no atom moved.", "The crystal has an inversion, which with time reversal keeps every level twofold, so no band's spins are split.", "Coordinates of k are in the reciprocal axes of the conventional cell.", "The remaining notes are on the crystal's structure and ground state.", "In a wide-gap oxide of Ti, V, Nb, Ta, Mo or W, the gap in r²SCAN is typically 0 to 15% below the measured edge of absorption, by our tests."], "values": {"r²SCAN_gap_without_the_coupling_eV": 3.19, "r²SCAN_gap_with_the_coupling_eV": 3.18, "valence_top_at": "near k = (0.83, 0, −0.33)", "conduction_bottom_at": "Γ", "valence_spin_splitting_meV": 0, "valence_spin_splitting_coefficient_α_eV_Å": 0, "conduction_spin_splitting_meV": 0, "conduction_spin_splitting_coefficient_α_eV_Å": 0}, "structure": {"cell": {"a": 8.737, "b": 5.26, "c": 8.863, "beta": 93.48}, "sites": [["Cs", "2a", 0, 0, 0], ["Nb", "2c", 0, 0, 0.5], ["P", "4i", 0.3569, 0, 0.6924], ["O", "4i", 0.2114, 0, 0.5811], ["O", "4i", 0.322, 0, 0.8535], ["O", "8j", 0.0482, 0.264, 0.3517]], "relaxed_in": "r²SCAN", "starting_structure": "a measured one from the Crystallography Open Database"}, "ground_state": {"method": "r²SCAN", "program": "dft", "energy_above_hull_meV_per_atom": 0, "magnetic_order": "none"}, "notes_on_the_results": {"notes": ["Without the coupling, neither edge is a threefold level that lies clear of the other bands, so no split-off energy is given."]}, "run_times": {"this_property": ["r²SCAN+SOC single point with band energies (12 atoms, 50 k-points, with a search for the band edges over many further k-points): 9 s on 16 vCPUs (AMD EPYC)."]}}